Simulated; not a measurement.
{"formula": "Na2ScPaS4", "space_group": "P2/m", "property": "band gap", "method": {"name": "HSE06, without phonons or spin–orbit coupling", "program": "dft", "known_error": "In our tests HSE06 left no gap in two magnets that are measured to have one of about 1 eV or more."}, "notes": ["The calculation keeps the crystal's symmetry, so it could miss a gap that needs orbitals or charges to order, or atoms to pair.", "The remaining notes are on the crystal's structure and ground state.", "Few compounds of Pa have been made, so a missing competing phase is likelier than usual.", "A partly filled 5f shell has several states in r²SCAN, and a calculation can end in one that is up to 0.1 eV per atom above the lowest, with another gap and another ranking of the magnetic orders.", "r²SCAN puts the filled 5f levels of protactinium too high and the empty ones too low, which can close a gap.", "r²SCAN can give a metal moments that are too large, or that the real one lacks, and can choose the wrong order."], "caution": "Some of these results are doubtful; see the notes after them.", "values": {"band_gap_eV": 0.0}, "structure": {"cell": {"a": 6.731, "b": 3.824, "c": 7.054, "beta": 107.92}, "sites": [["Na", "1a", 0, 0, 0], ["Na", "1e", 0.5, 0.5, 0], ["Sc", "1f", 0, 0.5, 0.5], ["Pa", "1g", 0.5, 0, 0.5], ["S", "2m", 0.2308, 0, 0.7217], ["S", "2n", 0.2419, 0.5, 0.2659]], "relaxed_in": "r²SCAN", "starting_structure": "a calculated one from the Alexandria database"}, "ground_state": {"method": "r²SCAN", "program": "dft", "energy_above_hull_meV_per_atom": 46, "band_gap_eV": 0.0, "band_gap_with_spin_orbit_eV": 0.0, "magnetic_order": "antiferromagnetic"}, "notes_on_the_results": {"notes": ["HSE06's state is the lower of two that were found with the d or f orbitals filled differently, by 14 meV per atom.", "The remaining notes are on the crystal's structure and ground state.", "The ground state's moments on protactinium are the spins alone, without the orbital moments that spin–orbit coupling brings. The real moments on protactinium, and their order, may be quite different, or they may vanish."]}, "run_times": {"this_property": ["HSE06 single point with band energies (16 atoms, 48 k-points, bands at 10 k-points, spin-polarised): 9.3 min on 16 vCPUs (Intel Xeon).", "HSE06 single point with band energies (16 atoms, 48 k-points, bands at 10 k-points, spin-polarised): 6.7 min on 32 vCPUs (Intel Xeon).", "PBEsol+U single point, 3 runs (16 atoms, 8 k-points, spin-polarised): 9 to 23 s each on 4 vCPUs (Intel Xeon), summing to 43 s.", "PBEsol+U search for the lowest filling of the orbitals (16 atoms, 8 k-points, spin-polarised, light settings): 25 s on 4 vCPUs (Intel Xeon).", "Together these used 6.1 vCPU-hours."]}}